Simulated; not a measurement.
{"formula": "Sr2SnO4", "space_group": "Cmce", "property": "barrier to an ion's migration", "of": {"ion": "Sr", "charge": 2, "mechanism": "vacancy", "path": "the easiest"}, "method": {"name": "r²SCAN in a supercell, on paths from nudged elastic bands in the learned potential PET-MAD", "program": "The DFT code, with UPET 0.3.1 and ASE 3.30 for the paths", "known_error": "For doubly charged ions in crystals without moments we have compared only four barriers with measurements, which plain r²SCAN missed by 0.1 to 0.3 eV, three of them too low."}, "notes": ["The barrier is the least energy, above the lowest form of one isolated vacancy, at which the hops that were found join into an endless path. The energy to make the vacancy, its binding to other defects, and zero-point motion are left out.", "The supercell has 84 atoms and repeats every 11.6 Å, with the crystal's lattice held. The vacancy is made by removing Sr²⁺, against a uniform background charge, so no polaron goes with it.", "The potential's own values and the size corrections come from structures that the learned potential PET-MAD relaxed and DFT didn't. The potential was trained on r²SCAN, and has no notion of charge.", "Each energy has its own size correction, for the strain between the defect and its periodic copies, which the potential finds in a cell of 252 atoms. The nearest copies lie hardly farther off in the larger cell, so it shows only part of the strain. By a sum over point charges, the charge's interaction with its copies makes the barrier too high by about 0.7 eV divided by the static permittivity, which wasn't calculated.", "Fixed settings of the search for hops, unless a run says otherwise: BFGS relaxes the defect's forms to 0.015 eV/Å or for 150 steps, whichever comes first. A band starts with 5 to 9 images between its ends, and has springs of 1 eV/Å² and the improved tangent. FIRE moves it to 0.3 eV/Å or for 25 steps, and then, with its top image climbing and looser limits for the others, to 0.04 eV/Å or for 80 steps. A band that passes a resting place is split there. A top image that hasn't settled is then moved on its own, by BFGS. A hop is given up if its ends relax to other places, if over 0.12 eV/Å is left on its top image, or if an atom jumps over 2.2 Å between images. In a larger cell BFGS relaxes each form and saddle to 0.01 eV/Å or for 110 steps, with a saddle kept from moving along its band. Any band still running 120 minutes into the search is stopped, and so is any relaxation at 180 minutes.", "Fixed settings of DFT's correction of a hop: it takes up to 10 quasi-Newton steps, which start from the potential's force constants and move no atom over 0.2 Å. They end once the next is predicted to change the energy by under 0.02 eV, or 0.06 after the last that is allowed, and that change is added. A saddle whose first forces reach 0.15 eV/Å (rms) is also tested by a step off it, if any step is left.", "The values leave out spin–orbit coupling.", "The remaining notes are on the crystal's structure and ground state.", "The gap in r²SCAN is typically 20 to 30% too narrow, by our tests."], "caution": "Some of these results are doubtful; see the notes after them.", "values": {"barrier_eV": 1.16, "path_crosses_the_crystal": "along a", "hops_calculated_in_DFT": [{"between": "two Sr sites", "length_Å": 3.86, "saddle_above_the_lowest_form_eV": 1.16}, {"between": "two Sr sites", "length_Å": 3.89, "direction": "in the bc plane", "saddle_above_the_lowest_form_eV": 1.18}], "neighbours_of_the_moving_ion": {"at_the_limiting_saddle": "3 O at 2.29 to 2.51 Å, 1 more O at 2.78 Å and 3 Sr at 3.32 to 3.85 Å", "nearest_other_atom_there": "O at 3.41 Å", "nearest_O_there_had_they_not_moved": "1.82 to 2.71 Å", "nearest_O_when_it_is_on_its_lattice_site": "4 at 2.41 to 2.65 Å"}, "size_correction_in_the_barrier_eV": -0.05, "by_the_learned_potential_alone": {"barrier_eV": 1.11, "energies_along_the_limiting_hop_without_size_correction_eV": [0.0, 0.12, 0.4, 0.95, 1.16, 0.99, 0.46, 0.14, 0.01], "limiting_hop_bows_by_Å": 0.5}}, "structure": {"cell": {"a": 5.719, "b": 12.534, "c": 5.806}, "sites": [["Sr", "8f", 0, 0.1469, 0.4873], ["Sn", "4a", 0, 0, 0], ["O", "8e", 0.25, 0.4834, 0.25], ["O", "8f", 0, 0.1628, 0.0466]], "relaxed_in": "r²SCAN", "starting_structure": "a calculated one from the Materials Project"}, "ground_state": {"method": "r²SCAN", "program": "dft", "energy_above_hull_meV_per_atom": 0, "magnetic_order": "none"}, "notes_on_the_results": {"notes": ["On the potential's vacancy and saddle, r²SCAN found forces of 0.08 eV/Å (rms). Relaxing them in r²SCAN moved atoms by up to 0.16 Å. That took 1 step for the vacancy and 1 step for the saddle.", "By the potential alone, on structures that it relaxed and with its size corrections, joining hops into one network in the ac plane takes 0.01 eV more than its own easiest path.", "Joining hops into one network in all three directions takes 3.33 eV, by a calculation that rests partly on structures which only the potential relaxed.", "In the supercell the potential has 1.16 eV for the saddle that limits its own easiest path, and on the same structures, with no atom moved, a second potential, PET-OMat, has 1.12 eV.", "The search follows a limited number of forms and hops, and can miss a lower path. Of 6 candidate hops, 5 were followed to a saddle."]}, "run_times": {"this_property": ["The learned potential PET-MAD, relaxations and nudged elastic bands for a vacancy's hops (83 atoms, at least 5 paths, minima and saddles relaxed again with 251 atoms): 4.2 min on 16 vCPUs (Intel Xeon).", "The learned potential PET-MAD, finite-difference Hessian to precondition DFT's steps, 3 runs (83 atoms): 69 to 87 s each on 4 vCPUs (AMD EPYC), summing to 4.0 min.", "r²SCAN single point, 6 runs (83 atoms, 1 k-point, charged cell): 21 to 28 s each on 4 vCPUs (AMD EPYC), summing to 2.5 min.", "Together these used 94 vCPU-minutes."]}}